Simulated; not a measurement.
{"property": "formation energy and charge levels of a defect in a 2D semiconductor or insulator", "host": "monolayer PtS₂ (1T)", "formula": "PtS2", "defect": "In on a site of S", "symbol": "In_S", "series": ["Atoms on a site of S, in monolayer PtS₂, with what is put in changing", "Monolayers with In on the site of an anion, with the host changing"], "method": "Plane-wave PAW DFT in our DFT code, on a free-standing monolayer that repeats only in its plane, with no symmetry and no vibrations. r²SCAN+rVV10 made 87 rough relaxations in a cell of 36 sites at one k-point, from different sites, remade bonds, random moves and net spins, and from the lowest neutral shapes among 120 relaxations in a learned potential. The search had no starts from the learned potential PET-MAD. In 3,051 other cases its starts gave a neutral form over 0.1 eV (4% of a typical gap) below the other first starts' in 1.0%, and such a form of another defect in 2.4%. That test covered only neutral states. r²SCAN+rVV10 relaxed the lowest few at each charge in the main cell of 75 sites at Γ, and HSE06, which has no dispersion here, relaxed the lowest few of those, and each charge's shape at the next. r²SCAN+rVV10 also tried HSE06's lowest. rev-vdW-DF2 relaxed only r²SCAN+rVV10's lowest, or failing that HSE06's. Each of these three functionals has its own lattice, which is held. Forces were brought under 0.025 eV/Å. The charges from −2 to +2 were tried. The screened hybrid is a single point on HSE06's structure. It is r²SCAN with a share of exact exchange that follows the sheet's calculated screening, from 7% at short range to 100% at long range. Spin–orbit coupling is only in the values that name it, which are single points with any moment along the normal. Each listed charge's lowest state in the main cell was tested by our DFT code's search for lower electronic states. A charged cell is corrected to a lone defect by our own form of the dielectric-slab correction (after Komsa and others, Phys. Rev. X 4, 031044), with r²SCAN+rVV10's static polarisabilities and the far atoms' potentials.", "lab_check_and_known_error": "This kind missed its lab check for levels, sites and ionisation energies, and passed it for the type of doping. The levels were measured by tunnelling in Mo and W dichalcogenides on substrates, while these sheets are free, and are themselves uncertain by 0.1 to 0.35 eV. With spin–orbit shifts added, HSE06's one-electron levels missed 21 measured depths by 0.30 eV on average (14% of the gap, against a mark of 10%), mostly by being shallower, and ordered 87% of clearly different pairs rightly. Its charge transition levels missed 12 by 0.29 eV (15%), the screened hybrid's by 0.27 (14%), and both ordered only 55% rightly. HSE06 had the measured type of doping in 24 of 26 cases, and the site, shape or spin in 10 of 14, some of them measured on thicker crystals, and two hosts' ionisation energies missed by 3% on average. Before doubtful measurements were set aside those were 25 of 29, 10 of 15 and, for three hosts, 6%. No formation energy was checked against a measurement. In r²SCAN+rVV10, and mostly in Mo and W dichalcogenides, a cell about twice as large moved formation energies and levels by 0.02 eV on average (under 1% of the mean energy or gap), though a shallow carrier's can move by 0.2. In that functional VASP repeated 49 formation energies to 0.02 eV on average (0.7% of their mean size), and 99 levels to under 0.01 eV (0.3% of the gap). In 59 cases from across this kind, a search with three times the starts found an HSE06 state that was over 0.1 eV lower (4% of a typical gap) at 10 of 195 charges, by up to 0.85 eV, though at none in a Mo or W dichalcogenide.", "definitions": "A defect counts as named while its guests stay near their sites and no other atom leaves its own by most of a bond. Other defects of the same atoms, such as swaps, weren't searched in full. Charge transition levels are thermodynamic, between the lowest shapes and spins found at each charge, and include the weakly screened energy of charging a sheet in vacuum. Of the band gaps, only the screened hybrid's and G₀W₀'s have that energy too, so a level just beyond another method's edge (a negative depth) can be inside a free sheet's gap. The screened hybrid's depths can be a few tenths of an eV too large, as its gap is mostly wider than G₀W₀'s and lacks spin–orbit coupling. A substrate or a dielectric would narrow the gap, and make donors and acceptors shallower. A carrier spreads over the cell if its mean weight on the outer half of the atoms is over 60% of that on all. A charge that is only such a carrier isn't counted, and a method that doesn't hold a charge has no value for its levels. A defect that is positive at mid-gap acts as a donor, and one that is negative as an acceptor, while a neutral one may still be a deep trap. There two charges are given where a level lies within 0.1 eV, and a neutral defect's spread carrier counts as given up. The screening length is 2π times the in-plane polarisability. One-electron levels are Kohn–Sham eigenvalues above that method's valence band, aligned by the far atoms with no charge correction. They're among the ten bands on either side of the last filled one, less those that spread over the cell. Without spin or spin–orbit coupling each holds two electrons. HSE06's solid reservoirs have r²SCAN+rVV10's cells, which are scaled to its own minimum unless they hold layers, chains or molecules. In a limit that is rich in one of the host's elements, the monolayer sets the other's, and no further compound is considered. A method in which the monolayer is unstable against its elements has no such limits. Heights count from the bent sheet, and nearest atoms are in Å from the defect's middle, with z along the normal. Moments are Hirshfeld's. A small v is a vacancy.", "notes": ["HSE06 suits metals poorly, so its formation energies that rest on metallic Pt are less sure, though the levels don't rest on that. In HSE06, r²SCAN+rVV10 and rev-vdW-DF2 that metal has a cohesion of about 4.9, 6.1 and 5.9 eV an atom.", "In_S(+1) is counted, in r²SCAN+rVV10 and the runs that start from it, with another shape. There: One In lies 1.38 Å outwards and 0.46 Å sideways from a site of S, with 2 Pt at 3.20 Å. From it, that site's other neighbours are 1 Pt at 3.60 Å.", "In_S(+1) ended with another shape in rev-vdW-DF2 than it started with.", "In_S(-1) has another spin within 0.05 eV in HSE06, so its spin is undecided.", "In_S(-2) fits the model of its charge poorly, so its correction is less sure.", "In HSE06 the level to the charge +2 lies well inside the valence band, and isn't listed.", "In the screened hybrid the charge -2 is stable over less than 0.15 eV, which is within the method's error."], "host_values": {"lattice_constants_Å": {"HSE06": [3.525], "r²SCAN+rVV10": [3.524], "rev-vdW-DF2": [3.551]}, "bonds_in_HSE06_Å": {"Pt–S": [2.38]}, "band_gap_eV": {"HSE06": 2.69, "screened hybrid": 3.16, "r²SCAN+rVV10": 2.06, "rev-vdW-DF2": 1.76, "r²SCAN+rVV10 with spin–orbit coupling": 2.02, "G₀W₀ from r²SCAN, on HSE06's structure": 3.03}, "valence_band_from_the_vacuum_eV": {"HSE06": -7.02, "screened hybrid": -7.26, "r²SCAN+rVV10": -6.68, "rev-vdW-DF2": -6.56, "r²SCAN+rVV10 with spin–orbit coupling": -6.6}, "static_screening_length_in_r²SCAN+rVV10_Å": 37.1, "carriers_trapped_by_the_perfect_sheet": {"about": "In the same cells and methods, the sheet with no defect was searched for a pair of holes or of electrons that traps itself, from joined atoms and broken bonds, and in HSE06 for a single carrier, from a few distortions. A positive depth means that they are lower trapped than in the band, and a negative one that the state is metastable. No barrier to trapping was calculated, and none of this was checked against a measurement.", "states": [{"carriers": "an electron", "structure_in_HSE06": "No bond is made or broken. The largest moment is 0.37 μB, on Pt.", "transition": "(0/-1)", "below_the_conduction_band_eV": {"HSE06": -0.29, "screened hybrid": 0.0}}, {"carriers": "a hole", "structure_in_HSE06": "No bond is made or broken. The largest moment is 0.27 μB, on S.", "transition": "(+1/0)", "above_the_valence_band_eV": {"HSE06": -0.38}}]}, "formation_energy_eV_per_formula_unit": {"HSE06": -1.43, "r²SCAN+rVV10": -1.1, "rev-vdW-DF2": -0.99}}, "formation_energy_when_neutral_eV": {"from solid In (I4/mmm) and α-S": {"HSE06": 1.81, "r²SCAN+rVV10": 1.8, "rev-vdW-DF2": 1.58}, "on the two limits": "They are lower bounds, since a guest's own compounds with the host's elements may form first, which can raise them by several eV.", "Pt-rich, with In from solid In (I4/mmm)": {"HSE06": 1.1, "r²SCAN+rVV10": 1.25, "rev-vdW-DF2": 1.08}, "S-rich, with In from solid In (I4/mmm)": {"HSE06": 1.81, "r²SCAN+rVV10": 1.8, "rev-vdW-DF2": 1.58}}, "charge_with_the_Fermi_level_at_mid_gap": {"HSE06": "0", "screened hybrid": "0", "r²SCAN+rVV10": "0", "rev-vdW-DF2": "0"}, "charges_stable_within_the_gap": {"HSE06": [1, 0, -1], "screened hybrid": [1, 0, -1, -2]}, "charge_transition_levels": [{"transition": "(+1/0)", "caution": "Some of these results are doubtful; see the notes after them.", "from_the_vacuum_eV": {"HSE06": -5.91, "screened hybrid": -5.98, "r²SCAN+rVV10": -5.89, "rev-vdW-DF2": -5.84, "r²SCAN+rVV10 with spin–orbit coupling": -5.9}, "above_the_valence_band_eV": {"HSE06": 1.11, "screened hybrid": 1.28, "r²SCAN+rVV10": 0.79, "rev-vdW-DF2": 0.72, "r²SCAN+rVV10 with spin–orbit coupling": 0.7}, "below_the_conduction_band_eV": {"HSE06": 1.58, "screened hybrid": 1.88, "r²SCAN+rVV10": 1.27, "rev-vdW-DF2": 1.04, "r²SCAN+rVV10 with spin–orbit coupling": 1.32}, "notes_on_the_results": {"caution": ["At the charge +1, r²SCAN+rVV10 has another shape or spin than HSE06, and rev-vdW-DF2 starts from that."]}}, {"transition": "(0/-1)", "from_the_vacuum_eV": {"HSE06": -5.03, "screened hybrid": -5.06, "r²SCAN+rVV10": -5.0, "rev-vdW-DF2": -4.98, "r²SCAN+rVV10 with spin–orbit coupling": -4.96}, "above_the_valence_band_eV": {"HSE06": 1.99, "screened hybrid": 2.2, "r²SCAN+rVV10": 1.68, "rev-vdW-DF2": 1.58, "r²SCAN+rVV10 with spin–orbit coupling": 1.64}, "below_the_conduction_band_eV": {"HSE06": 0.7, "screened hybrid": 0.96, "r²SCAN+rVV10": 0.38, "rev-vdW-DF2": 0.18, "r²SCAN+rVV10 with spin–orbit coupling": 0.38}}, {"transition": "(-1/-2)", "from_the_vacuum_eV": {"HSE06": -4.12, "screened hybrid": -4.16, "r²SCAN+rVV10": -4.1, "rev-vdW-DF2": -4.05, "r²SCAN+rVV10 with spin–orbit coupling": -4.1}, "above_the_valence_band_eV": {"HSE06": 2.9, "screened hybrid": 3.1, "r²SCAN+rVV10": 2.58, "rev-vdW-DF2": 2.51, "r²SCAN+rVV10 with spin–orbit coupling": 2.5}, "below_the_conduction_band_eV": {"HSE06": -0.21, "screened hybrid": 0.06, "r²SCAN+rVV10": -0.51, "rev-vdW-DF2": -0.75, "r²SCAN+rVV10 with spin–orbit coupling": -0.48}, "notes_on_the_results": {"caution": ["In HSE06 and the screened hybrid the perfect sheet's own level for trapped electrons is deeper than this one or within 0.2 eV of it, so in this step the defect holds them little better, if at all."]}}], "agreement_of_the_methods": "HSE06, r²SCAN+rVV10 and rev-vdW-DF2 agree on the sign of the formation energy from the elements, and span 0.23 eV, or 13% of the largest. HSE06, screened hybrid, r²SCAN+rVV10 and rev-vdW-DF2 agree on its charge at mid-gap. From the vacuum, the 4 functionals' (+1/0) levels span 0.14 eV, or 5% of HSE06's gap. From the vacuum, the 4 functionals' (0/-1) levels span 0.08 eV, or 3% of HSE06's gap. From the vacuum, the 4 functionals' (-1/-2) levels span 0.11 eV, or 4% of HSE06's gap.", "states": [{"charge": 1, "method": "HSE06", "net_spin_μB": 0, "structure": "One In lies 1.64 Å outwards and 0.91 Å sideways from a site of S, with 2 S at 3.13 Å and 2 Pt at 3.37 Å. From it, that site's other neighbours are 1 Pt at 4.09 Å.", "Bader_charges_e": ["In +0.73"], "one_electron_levels_in_the_gap_eV": {"HSE06": ["0.46: filled, 60% on S, 31% on Pt, 9% on In", "2.04: empty, 53% on S, 45% on Pt", "2.14: empty, 53% on S, 47% on Pt"], "r²SCAN+rVV10 with spin–orbit coupling": ["0.21 (×2): filled", "1.28 (×2): empty", "1.49 (×2): empty"]}, "charge_correction_eV": 0.93, "nearest_atoms": ["In 0.39 -0.23 2.80", "Pt -0.39 -1.71 -0.12", "Pt 1.29 1.20 -0.12", "Pt -2.09 1.21 -0.11", "S 1.34 -2.74 1.18", "S 3.04 0.21 1.18", "S -0.40 2.26 -1.33", "S -2.15 -0.78 -1.33", "S 1.37 -0.79 -1.35", "S 1.31 3.21 1.18", "S -2.12 -2.74 1.18", "S -2.11 3.22 1.17", "S -3.84 0.22 1.17"], "next_states_found": [{"higher_by_eV": {"HSE06": 0.77}, "net_spin_μB": 0, "structure": "One Pt lies 1.49 Å along the normal and 0.30 Å sideways from a site of Pt, with 3 S at 2.26 (×2) and 2.29 Å and 1 In at 2.61 Å. From it, that site's other neighbours are 2 S at 3.77 Å. One In lies 1.10 Å along the normal and 0.61 Å sideways from a site of Pt, with 2 S at 2.56 Å and 3 Pt at 2.61 and 3.14 (×2) Å. A site of S is empty, and around it Pt–Pt is 3.47 Å, against 3.53 Å in the perfect sheet. Those two sites are 2.38 Å apart."}]}, {"charge": 0, "method": "HSE06", "net_spin_μB": 1, "structure": "One In lies 1.23 Å outwards and 0.39 Å sideways from a site of S, with 2 Pt at 3.07 and 3.09 Å. From it, that site's other neighbours are 1 Pt at 3.45 Å.", "largest_moments_μB": ["S 0.31", "S 0.31", "Pt 0.27", "Pt 0.27", "S -0.18", "Pt -0.16"], "Bader_charges_e": ["In +0.65"], "one_electron_levels_in_the_gap_eV": {"HSE06": ["0.40: up, filled, 52% on S, 28% on Pt, 19% on In", "0.97: up, filled, 57% on S, 41% on Pt", "2.14: up, empty, 52% on S, 45% on Pt", "0.74: down, filled, 51% on S, 30% on Pt, 19% on In", "2.04: down, empty, 51% on S, 43% on Pt, 6% on In", "2.29: down, empty, 53% on S, 42% on Pt, 5% on In"], "r²SCAN+rVV10 with spin–orbit coupling": ["0.09 (×2): filled", "0.37: filled", "0.55: filled", "0.91: filled", "1.38: empty", "1.45: empty", "1.61: empty"]}, "nearest_atoms": ["In 0.17 -0.10 2.41", "Pt -0.20 -1.88 -0.07", "Pt 1.53 1.12 -0.07", "Pt -1.88 1.09 -0.09", "S 1.55 -0.89 -1.27", "S -1.93 -0.91 -1.29", "S -0.17 2.14 -1.29", "S 1.56 -2.91 1.17", "S 3.30 0.11 1.17", "S -3.63 0.09 1.19", "S -1.88 3.11 1.19", "S 1.58 3.14 1.17", "S -1.92 -2.93 1.17"], "next_states_found": [{"higher_by_eV": {"HSE06": 0.06}, "net_spin_μB": 3, "structure": "One In lies 0.73 Å outwards from a site of S, with 3 Pt at 2.82 Å."}]}, {"charge": -1, "method": "HSE06", "net_spin_μB": 2, "structure": "One In lies 1.08 Å outwards from a site of S, with 3 Pt at 3.05 Å.", "largest_moments_μB": ["S 0.29", "S 0.29", "S 0.29", "Pt 0.28", "Pt 0.28", "Pt 0.28"], "Bader_charges_e": ["In +0.56"], "one_electron_levels_in_the_gap_eV": {"HSE06": ["0.02 (×2): up, filled, 78% on S, 22% on Pt", "0.06: up, filled, 59% on S, 40% on Pt", "0.58: up, filled, 42% on S, 30% on In, 28% on Pt", "1.02 (×2): up, filled, 57% on S, 40% on Pt", "0.06 (×3): down, filled, 75% on S, 25% on Pt", "0.10: down, filled, 59% on S, 41% on Pt", "1.20: down, filled, 45% on S, 28% on In, 27% on Pt", "2.28 (×2): down, empty, 53% on S, 43% on Pt"], "r²SCAN+rVV10 with spin–orbit coupling": ["0.05: filled", "0.09 (×2): filled", "0.20 (×2): filled", "0.60: filled", "0.80: filled", "1.04: filled", "1.09: filled", "1.54: empty", "1.73: empty"]}, "charge_correction_eV": 0.78, "nearest_atoms": ["In 0.00 0.00 2.26", "Pt 0.00 -1.98 -0.05", "Pt -1.72 0.99 -0.05", "Pt 1.72 0.99 -0.05", "S 1.74 -1.00 -1.26", "S -1.74 -1.00 -1.26", "S 0.00 2.01 -1.26", "S -1.74 -3.02 1.17", "S -1.75 3.02 1.17", "S 1.74 -3.02 1.17", "S 3.49 0.00 1.17", "S 1.75 3.02 1.17", "S -3.49 0.00 1.17"], "next_states_found": [{"higher_by_eV": {"HSE06": 0.05}, "net_spin_μB": 0, "structure": "One In lies 1.01 Å outwards and 0.18 Å sideways from a site of S, with 3 Pt at 2.82 and 3.10 (×2) Å. Of the host's atoms, these have drawn apart: Pt–S from 2.38 to 2.87 Å. Its moments are opposed (a broken-symmetry state), so this isn't a true gap between multiplets."}, {"higher_by_eV": {"HSE06": 0.22}, "net_spin_μB": 0, "structure": "One In lies 1.08 Å outwards and 0.24 Å sideways from a site of S, with 3 Pt at 2.84 and 3.17 (×2) Å. Of the host's atoms, these have drawn apart: Pt–S from 2.38 to 2.96 Å."}]}, {"charge": -2, "method": "HSE06", "net_spin_μB": 1, "structure": "One In lies 0.48 Å outwards from a site of S, with 3 Pt at 2.67 Å.", "largest_moments_μB": ["In 0.50", "Pt 0.09", "Pt 0.09", "Pt 0.09", "S 0.06", "S 0.06", "S 0.06"], "Bader_charges_e": ["In +0.74"], "one_electron_levels_in_the_gap_eV": {"HSE06": ["0.12: up, filled, 60% on S, 39% on Pt", "0.17 (×2): up, filled, 72% on S, 28% on Pt", "1.02 (×2): up, filled, 65% on S, 30% on Pt, 5% on In", "1.12: up, filled, 38% on S, 36% on In, 26% on Pt", "0.14 (×2): down, filled, 65% on S, 30% on Pt", "0.18 (×2): down, filled, 72% on S, 28% on Pt", "1.23 (×2): down, filled, 63% on S, 31% on Pt, 6% on In", "2.23: down, empty, 42% on In, 31% on Pt, 28% on S"], "r²SCAN+rVV10 with spin–orbit coupling": ["0.12 (×3): filled", "0.18 (×2): filled", "0.29 (×2): filled", "0.88: filled", "0.91: filled", "1.07: filled", "1.13: filled", "1.20: filled", "1.74: empty"]}, "charge_correction_eV": 3.16, "nearest_atoms": ["In 0.00 0.00 1.77", "Pt 0.00 -2.09 0.11", "Pt -1.81 1.04 0.11", "Pt 1.81 1.04 0.11", "S -1.71 -0.99 -1.07", "S 1.71 -0.99 -1.07", "S 0.00 1.98 -1.07", "S -1.81 3.09 1.24", "S 1.77 -3.12 1.24", "S 3.58 0.02 1.24", "S 1.81 3.09 1.24", "S -1.77 -3.12 1.24", "S -3.58 0.02 1.24"], "next_states_found": [{"higher_by_eV": {"HSE06": 0.06}, "net_spin_μB": 1, "structure": "One In lies 0.91 Å outwards and 0.13 Å sideways from a site of S, with 3 Pt at 2.83 (×2) and 3.05 Å. Of the host's atoms, these have drawn apart: Pt–S from 2.38 to 2.91 Å (×2)."}]}], "lowest_neutral_shapes_of_the_search": [{"method": "r²SCAN+rVV10, roughly, in the small cell", "above_the_lowest_eV": 0.0, "net_spin_μB": 1, "structure": "One In lies 1.10 Å outwards and 0.26 Å sideways from a site of S, with 3 Pt at 3.00 (×2) and 3.27 Å."}, {"method": "r²SCAN+rVV10, roughly, in the small cell", "above_the_lowest_eV": 0.07, "net_spin_μB": 3, "structure": "One In lies 0.66 Å outwards from a site of S, with 3 Pt at 2.77 Å."}, {"method": "r²SCAN+rVV10, roughly, in the small cell", "above_the_lowest_eV": 0.57, "net_spin_μB": 1, "structure": "One Pt lies 1.61 Å along the normal and 0.20 Å sideways from a site of Pt, with 3 S at 2.28 (×2) and 2.30 Å and 1 In at 2.61 Å. From it, that site's other neighbours are 2 S at 3.77 Å. One In lies 0.96 Å along the normal and 0.69 Å sideways from a site of Pt, with 2 S at 2.59 Å and 3 Pt at 2.61, 3.01 and 3.03 Å. A site of S is empty, and around it Pt–Pt is 3.43 Å, against 3.52 Å in the perfect sheet. Those two sites are 2.38 Å apart."}], "run_times": ["r²SCAN+rVV10 single point in our DFT code (36 atoms): 13 s on 4 vCPUs (AMD EPYC).", "r²SCAN+rVV10 rough relaxations of the search, up to eight in turn, in our DFT code, 22 runs (36 atoms): 47 to 1,421 s each on 4 vCPUs (AMD EPYC 9755).", "relaxations with a learned potential, and not DFT (36 atoms): 8 s on one shared H100.", "r²SCAN+rVV10 single point in our DFT code, 7 runs (75 atoms): 23 to 117 s each on 16 vCPUs (AMD EPYC, AMD EPYC 9755).", "r²SCAN+rVV10 relaxation in our DFT code, 13 runs (75 atoms): 120 to 236 s each on 16 vCPUs (AMD EPYC 9755).", "HSE06 single point in our DFT code (75 atoms): 12 s on one H200.", "HSE06 relaxation in our DFT code, 23 runs (75 atoms): 10 to 34 s each on one H100.", "HSE06 search for a lower electronic state in our DFT code, 8 runs (75 atoms): 19 to 31 s each on one H100.", "r²SCAN+rVV10 search for a lower electronic state in our DFT code, 8 runs (75 atoms): 226 to 922 s each on 16 vCPUs (AMD EPYC 9755, Intel Xeon 6975P-C).", "screened hybrid single point in our DFT code (75 atoms): 20 s on one H200.", "screened hybrid single point with a search for a lower electronic state in our DFT code, 5 runs (75 atoms): 29 to 62 s each on one H100.", "rev-vdW-DF2 single point in our DFT code (75 atoms): 12 s on 16 vCPUs (AMD EPYC).", "rev-vdW-DF2 relaxation with a search for a lower electronic state in our DFT code, 5 runs (75 atoms): 99 to 168 s each on 16 vCPUs (AMD EPYC 9755).", "r²SCAN+rVV10 spin–orbit single point in our DFT code (75 atoms): 12 s on one H200.", "r²SCAN+rVV10 spin–orbit single point with a search for a lower electronic state in our DFT code, 5 runs (75 atoms): 17 to 64 s each on one H100."]}